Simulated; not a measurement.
{"material": "TiB₂ on In₂AsP(001)", "family": "semiconductors under one contact", "design": {"semiconductor": "In2AsP", "face": "(001)", "contact": "TiB2"}, "name": "TiB₂ on In₂AsP(001)", "semiconductor": "In2AsP", "semiconductor_face": "(001)", "contact": "TiB2", "contact_structure": "AlB₂ type", "contact_space_group": "P6/mmm", "spin": "none, so any magnetic order is left out", "terminating_element": null, "segregated_element": null, "method": "Periodic cells of alternating semiconductor and contact, each with two interfaces and its own orientation of the contact, which takes the strain. The learned potential PET-MAD chose each cell's endings and arrangement. Our DFT code then relaxed all but the semiconductor's middle in r²SCAN (PAW, 480 eV). A barrier joins r²SCAN's Fermi level to the bulk's HSE06 band edges through the electrostatic potential in that middle, with spin–orbit coupling in the valence edge. It and the interface energy are means of the cell's two interfaces. The interface energy is against the bulk semiconductor and the strained contact, whose strain energy is the learned potential's, at the chemical potentials given, which are in the middle of any range that is left free, and against the pure element for any added atoms. That with no reservoir has each cell at the potentials that favour it least, of those that the two crystals allow with the difference between the two mixed elements held as given. A relaxation has settled once its forces are under 0.12 eV/Å and the next step promises under 0.03 eV, or once they are under 0.35 eV/Å and two steps have gained under 0.03 eV.", "check_against_measurements": {"summary": "The calculated electron barriers were compared with 84 published values, for cleanly laid metals and a few silicides on 16 semiconductors, and their difference between two semiconductors under one contact was 0.42 eV off (root mean square), or 0.38 eV without two partly finished cases. Diamond, SiC, GaN and ZnO were then set aside, as their barriers had been 0.6 to 1.2 eV off in separate checks of changing the contact, and on the other eleven it was 0.30 eV off, against 0.58 eV for predicting none, with barriers that were 0.16 eV too low on average, and nearly 0.4 eV on ZnS, ZnTe and CdTe. The difference between two contacts on one III–V crystal was worse than predicting none, and so was that between two nitrides or other such compounds on Si or Ge. On Ge, counting a later comparison, six of the seven contacts that were calculated under 0.35 eV measure 0.49 to 0.60. The ordered alloys, InAs, GaSb, AlSb, AlP, BP, BAs, BeTe, CdSe, the polar faces of CdS, compound contacts on any of these but Si and Ge, hole barriers, interface energies and the effect of changing the face are unchecked.", "properties": {"electron barrier": {"bar": "missed, with an error in a change of 0.42 eV, against a bar of 0.40 and 1.50 for predicting no change, once two partly finished cases are counted", "least_change_taken_as_resolved": "0.45 eV"}}, "failed": {"a barrier's change between two contacts on one III–V crystal": "an error in a change of 0.22 eV, against a bar of 0.40 and 0.17 for predicting no change", "a barrier's change between two nitrides or other such compounds on Si or Ge": "an error in a change of 0.36 eV, against a bar of 0.40 and 0.26 for predicting no change"}}, "notes": ["with one cell, the barrier is that of the arrangement found, and another search could give a different one", "arsenic's chemical potential is against its layers as r²SCAN relaxed them, which lie much further apart than in grey arsenic", "every interface is clean and at 0 K; the search lets the outer 3 to 4 Å of each crystal mix, which for a reactive metal can take up most or all of the contact, as that may be only 11 Å thick", "the search is short and can miss the lowest arrangement, and the barriers have no image lowering or band bending", "the k-mesh is shifted to leave out the zone's centre, so states at a band's very edge aren't sampled; a negative barrier means that the Fermi level lies in the band, and its size is rough", "VASP supplied the band edges' small steps from the k-mesh to the true extrema, and the spin–orbit shift", "the two mixed elements' chemical potentials differ as the energies of formation of InAs and InP do, or as nearly as the contact allows", "In₂AsP is an ordered crystal, which stands for the alloy with equal parts"], "caution": "Some of these results are doubtful; see the notes after them.", "electron_barrier_eV": -0.13, "hole_barrier_eV": 0.88, "hse06_band_gap_eV": 0.75, "interface_energy_J_per_m2": 1.74, "interface_energy_with_no_reservoir_J_per_m2": 3.31, "values_are": "means over the cells", "cells_without_a_result": 0, "barrier_standard_error_eV": 0.14, "barrier_standard_error_is": "from the 0.14 eV by which such a contact's cells usually scatter", "chemical_potentials_against_the_elements_eV": {"In": -0.37, "As": -0.39, "P": -0.37, "Ti": -1.68, "B": -0.84}, "cells": [{"contact_face": "(10-10)", "contact_strains_percent": [4.7, -1.8], "area_angstrom2": 90.2, "formula": "As26B90In45P26Ti54", "electron_barrier_eV": -0.13, "hole_barrier_eV": 0.88, "interface_energy_J_per_m2": 1.74, "rough_electron_barriers_at_the_semiconductors_upper_and_lower_faces_from_the_field_in_its_middle_eV": [-0.07, -0.19], "k_mesh": [4, 4, 1], "largest_force_eV_per_angstrom": 0.057, "relaxation_settled": true, "thickest_mixed_layer_angstrom": 0.0, "contact_atoms": 144, "contact_atoms_over_3.6_angstrom_from_the_semiconductors": 96, "structure_from_the_learned_potential": {"lattice_angstrom": [[-8.495, 4.248, 0.0], [-4.247, -8.496, 0.0], [-1.904, 5.402, 43.173]], "species": ["Ti", "Ti", "Ti", "Ti", "Ti", "Ti", "Ti", "Ti", "Ti", "B", "B", "B", "B", "B", "B", "B", "B", "B", "B", "B", "B", "B", "B", "B", "B", "B", "B", "Ti", "Ti", "Ti", "Ti", "Ti", "Ti", "Ti", "Ti", "Ti", "P", "P", "P", "P", "As", "As", "In", "In", "In", "In", "In", "As", "As", "As", "As", "As", "In", "In", "In", "In", "In", "P", "P", "P", "P", "P", "In", "In", "In", "In", "In", "As", "As", "As", "As", "As", "In", "In", "In", "In", "In", "P", "P", "P", "P", "P", "In", "In", "In", "In", "In", "As", "As", "As", "As", "As", "In", "In", "In", "In", "In", "P", "P", "P", "P", "P", "In", "In", "In", "In", "In", "As", "As", "As", "As", "As", "In", "In", "In", "In", "In", "P", "P", "P", "P", "P", "In", "In", "In", "In", "In", "As", "As", "As", "As", "P", "P", "Ti", "Ti", "Ti", "Ti", "Ti", "Ti", "Ti", "Ti", "Ti", "B", "B", "B", "B", "B", "B", "B", "B", "B", "B", "B", "B", "B", "B", "B", "B", "B", "B", "Ti", "Ti", "Ti", "Ti", "Ti", "Ti", "Ti", "Ti", "Ti", "B", "B", "B", "B", "B", "B", "B", "B", "B", "B", "B", "B", "B", "B", "B", "B", "B", "B", "Ti", "Ti", "Ti", "Ti", "Ti", "Ti", "Ti", "Ti", "Ti", "B", "B", "B", "B", "B", "B", "B", "B", "B", "B", "B", "B", "B", "B", "B", "B", "B", "B", "Ti", "Ti", "Ti", "Ti", "Ti", "Ti", "Ti", "Ti", "Ti", "B", "B", "B", "B", "B", "B", "B", "B", "B", "B", "B", "B", "B", "B", "B", "B", "B", "B"], "cartesian_positions_angstrom": [[-7.159, -4.771, -17.666], [-4.326, 0.887, -17.666], [-5.742, -1.936, -17.663], [-1.493, -0.523, -17.663], [-7.152, 2.31, -17.664], [-4.326, -6.192, -17.658], [-9.99, -3.355, -17.649], [-2.907, -3.357, -17.646], [-8.578, -0.527, -17.646], [-12.111, -4.065, -16.801], [-5.033, -4.06, -16.789], [-6.444, -6.9, -16.796], [-9.285, -5.476, -16.794], [-6.441, 0.176, -16.792], [-3.626, -1.231, -16.785], [-7.876, -2.642, -16.778], [-9.276, 1.603, -16.772], [-10.7, -1.24, -16.756], [-7.862, -6.186, -15.963], [-6.448, -3.354, -15.953], [-7.869, 0.895, -15.94], [-3.631, -4.767, -15.931], [-2.186, -1.933, -15.931], [-5.048, -7.607, -15.928], [-9.288, -1.947, -15.918], [-5.031, -0.527, -15.923], [-10.68, -4.778, -15.909], [-5.699, 1.576, -15.125], [-2.938, 0.176, -15.109], [-8.528, 3.057, -15.106], [-7.164, -1.235, -15.088], [-5.758, -5.479, -15.086], [-11.446, -2.697, -15.071], [-8.549, -4.085, -15.069], [-4.325, -2.639, -15.048], [-9.986, 0.18, -15.043], [-6.437, -3.283, -13.983], [-3.641, -4.896, -13.937], [-7.701, 1.021, -13.919], [-7.863, -6.273, -13.917], [-2.115, -1.845, -13.777], [-9.377, -2.115, -13.659], [-4.174, -8.391, -12.44], [-4.227, -0.354, -12.248], [-8.571, -4.366, -11.958], [-4.333, -3.36, -11.834], [-8.55, -0.216, -11.772], [-2.042, 0.053, -10.685], [-6.28, -0.022, -10.513], [-10.769, -4.294, -10.534], [-6.415, -4.275, -10.481], [-2.223, -4.217, -10.411], [-6.382, 2.115, -8.933], [-10.629, -2.175, -8.939], [-6.364, -6.439, -8.969], [-6.383, -2.14, -8.915], [-2.092, -1.998, -8.966], [-8.495, -6.372, -7.501], [-8.495, -2.124, -7.501], [-4.247, -6.372, -7.501], [-4.247, -2.124, -7.501], [-8.495, 2.124, -7.501], [-8.495, -4.248, -6.048], [-8.495, 0.0, -6.048], [-4.247, -4.248, -6.048], [-4.247, 0.0, -6.048], [0.0, 0.0, -6.048], [-10.618, -4.248, -4.501], [-10.618, 0.0, -4.501], [-6.371, -4.248, -4.501], [-6.371, 0.0, -4.501], [-2.124, 0.0, -4.501], [-6.371, 2.124, -2.952], [-10.618, -2.124, -2.952], [-6.371, -6.372, -2.952], [-6.371, -2.124, -2.952], [-2.124, -2.124, -2.952], [-8.495, -6.372, -1.5], [-8.495, -2.124, -1.5], [-4.247, -6.372, -1.5], [-4.247, -2.124, -1.5], [-8.495, 2.124, -1.5], [-8.495, -4.248, -0.047], [-8.495, 0.0, -0.047], [-4.247, -4.248, -0.047], [-4.247, 0.0, -0.047], [0.0, 0.0, -0.047], [-10.618, -4.248, 1.5], [-10.618, 0.0, 1.5], [-6.371, -4.248, 1.5], [-6.371, 0.0, 1.5], [-2.124, 0.0, 1.5], [-6.371, 2.124, 3.048], [-10.618, -2.124, 3.048], [-6.371, -6.372, 3.048], [-6.371, -2.124, 3.048], [-2.124, -2.124, 3.048], [-8.495, -6.372, 4.501], [-8.495, -2.124, 4.501], [-4.247, -6.372, 4.501], [-4.247, -2.124, 4.501], [-8.495, 2.124, 4.501], [-8.495, -4.248, 5.954], [-8.495, 0.0, 5.954], [-4.247, -4.248, 5.954], [-4.247, 0.0, 5.954], [0.0, 0.0, 5.954], [-10.618, -4.248, 7.501], [-10.618, 0.0, 7.501], [-6.371, -4.248, 7.501], [-6.371, 0.0, 7.501], [-2.124, 0.0, 7.501], [-6.394, 2.111, 9.063], [-10.62, -2.125, 9.043], [-6.425, -6.427, 9.031], [-6.34, -2.068, 9.04], [-2.143, -2.108, 9.046], [-4.283, 1.954, 10.528], [-8.531, 2.15, 10.527], [-4.256, -6.522, 10.5], [-4.224, -1.974, 10.542], [-8.494, -2.044, 10.51], [-4.875, -4.253, 11.478], [-7.844, -4.315, 11.561], [-8.72, 0.037, 12.017], [-12.482, -4.293, 12.139], [-4.078, 0.02, 12.408], [-2.696, -4.499, 13.683], [-9.78, -4.151, 13.706], [-6.833, 1.271, 13.72], [-5.61, -2.767, 13.779], [-1.367, -1.482, 13.931], [-6.878, -5.811, 13.945], [-7.671, 3.474, 14.988], [-9.06, 0.629, 15.019], [-3.416, -2.198, 15.07], [-2.015, 0.614, 15.066], [-4.772, 2.048, 15.071], [-4.834, -5.04, 15.081], [-7.64, -3.625, 15.097], [-6.228, -0.772, 15.132], [-10.479, -2.198, 15.131], [-4.116, -7.165, 15.879], [-8.355, -1.485, 15.887], [-6.938, 1.345, 15.906], [-2.695, -4.318, 15.915], [-9.766, -4.33, 15.92], [-4.111, -0.077, 15.929], [-1.282, -1.491, 15.923], [-5.528, -2.908, 15.95], [-6.936, -5.747, 15.947], [-8.355, 2.05, 16.74], [-11.204, -3.627, 16.756], [-4.109, -3.619, 16.763], [-9.761, -0.775, 16.764], [-8.358, -5.033, 16.773], [-5.512, 0.64, 16.778], [-5.515, -6.465, 16.779], [-2.708, -0.782, 16.78], [-6.953, -2.192, 16.785], [-6.233, 2.757, 17.63], [-3.398, -5.745, 17.634], [-1.984, -2.91, 17.634], [-7.647, -0.071, 17.638], [-9.07, -2.906, 17.639], [-0.568, -0.079, 17.64], [-6.23, -4.325, 17.649], [-4.818, -1.49, 17.655], [-3.402, 1.336, 17.658], [-8.354, 2.05, 18.518], [-11.191, -3.623, 18.528], [-9.771, -0.779, 18.531], [-5.527, 0.638, 18.54], [-8.359, -5.034, 18.536], [-6.944, -2.197, 18.542], [-2.691, -0.786, 18.54], [-5.523, -6.455, 18.538], [-4.106, -3.617, 18.533], [-6.942, 1.343, 19.396], [-9.774, -4.325, 19.396], [-8.358, -1.489, 19.399], [-4.109, -0.075, 19.404], [-6.941, -5.743, 19.402], [-5.524, -2.906, 19.401], [-1.275, -1.492, 19.395], [-4.109, -7.159, 19.398], [-2.693, -4.324, 19.395], [-4.817, 2.048, 20.271], [-7.648, -3.618, 20.268], [-6.232, -0.782, 20.273], [-1.984, 0.63, 20.273], [-4.816, -5.033, 20.267], [-3.399, -2.201, 20.268], [-7.648, 3.462, 20.265], [-10.48, -2.201, 20.266], [-9.063, 0.634, 20.264], [-6.941, 1.341, 21.145], [-9.772, -4.325, 21.144], [-8.357, -1.491, 21.143], [-4.109, -0.076, 21.149], [-6.94, -5.742, 21.148], [-5.523, -2.908, 21.146], [-1.276, -1.493, 21.145], [-4.108, -7.158, 21.144], [-2.692, -4.324, 21.142], [-5.524, 0.632, 22.016], [-8.355, -5.034, 22.015], [-6.94, -2.2, 22.011], [-2.693, -0.784, 22.017], [-5.525, -6.449, 22.014], [-4.107, -3.616, 22.011], [-8.356, 2.049, 22.014], [-11.187, -3.618, 22.011], [-9.772, -0.784, 22.009], [-3.4, 1.338, 22.896], [-6.23, -4.326, 22.886], [-4.815, -1.491, 22.888], [-0.57, -0.077, 22.888], [-3.399, -5.741, 22.884], [-1.982, -2.908, 22.887], [-6.229, 2.754, 22.888], [-9.063, -2.91, 22.885], [-7.648, -0.075, 22.887], [-5.523, 0.631, 23.765], [-8.353, -5.034, 23.762], [-6.939, -2.2, 23.755], [-2.695, -0.786, 23.765], [-5.524, -6.449, 23.762], [-4.105, -3.616, 23.756], [-8.354, 2.05, 23.761], [-11.186, -3.62, 23.757], [-9.771, -0.785, 23.754], [-4.109, -0.078, 24.64], [-6.937, -5.742, 24.633], [-5.52, -2.908, 24.615], [-1.281, -1.491, 24.629], [-4.109, -7.158, 24.621], [-2.689, -4.323, 24.619], [-6.937, 1.34, 24.626], [-9.769, -4.329, 24.622], [-8.355, -1.492, 24.617]]}, "structure_relaxed_in_r2scan": {"lattice_angstrom": [[-8.495, 4.248, 0.0], [-4.247, -8.496, 0.0], [-1.894, 5.404, 43.181]], "species": ["Ti", "Ti", "Ti", "Ti", "Ti", "Ti", "Ti", "Ti", "Ti", "B", "B", "B", "B", "B", "B", "B", "B", "B", "B", "B", "B", "B", "B", "B", "B", "B", "B", "Ti", "Ti", "Ti", "Ti", "Ti", "Ti", "Ti", "Ti", "Ti", "P", "P", "P", "P", "As", "As", "In", "In", "In", "In", "In", "As", "As", "As", "As", "As", "In", "In", "In", "In", "In", "P", "P", "P", "P", "P", "In", "In", "In", "In", "In", "As", "As", "As", "As", "As", "In", "In", "In", "In", "In", "P", "P", "P", "P", "P", "In", "In", "In", "In", "In", "As", "As", "As", "As", "As", "In", "In", "In", "In", "In", "P", "P", "P", "P", "P", "In", "In", "In", "In", "In", "As", "As", "As", "As", "As", "In", "In", "In", "In", "In", "P", "P", "P", "P", "P", "In", "In", "In", "In", "In", "As", "As", "As", "As", "P", "P", "Ti", "Ti", "Ti", "Ti", "Ti", "Ti", "Ti", "Ti", "Ti", "B", "B", "B", "B", "B", "B", "B", "B", "B", "B", "B", "B", "B", "B", "B", "B", "B", "B", "Ti", "Ti", "Ti", "Ti", "Ti", "Ti", "Ti", "Ti", "Ti", "B", "B", "B", "B", "B", "B", "B", "B", "B", "B", "B", "B", "B", "B", "B", "B", "B", "B", "Ti", "Ti", "Ti", "Ti", "Ti", "Ti", "Ti", "Ti", "Ti", "B", "B", "B", "B", "B", "B", "B", "B", "B", "B", "B", "B", "B", "B", "B", "B", "B", "B", "Ti", "Ti", "Ti", "Ti", "Ti", "Ti", "Ti", "Ti", "Ti", "B", "B", "B", "B", "B", "B", "B", "B", "B", "B", "B", "B", "B", "B", "B", "B", "B", "B"], "cartesian_positions_angstrom": [[-7.169, -4.77, -17.67], [-4.335, 0.889, -17.67], [-5.753, -1.934, -17.667], [-1.498, -0.519, -17.673], [-7.161, 2.314, -17.674], [-4.339, -6.193, -17.659], [-10.01, -3.357, -17.659], [-2.921, -3.352, -17.652], [-8.584, -0.525, -17.652], [-12.121, -4.065, -16.805], [-5.044, -4.058, -16.794], [-6.457, -6.901, -16.807], [-9.294, -5.478, -16.796], [-6.456, 0.182, -16.794], [-3.633, -1.231, -16.788], [-7.889, -2.646, -16.787], [-9.286, 1.608, -16.781], [-10.708, -1.236, -16.767], [-7.873, -6.184, -15.958], [-6.466, -3.356, -15.955], [-7.878, 0.902, -15.958], [-3.638, -4.764, -15.927], [-2.202, -1.924, -15.946], [-5.06, -7.6, -15.94], [-9.296, -1.943, -15.938], [-5.045, -0.523, -15.923], [-10.691, -4.784, -15.926], [-5.712, 1.577, -15.127], [-2.949, 0.196, -15.127], [-8.534, 3.074, -15.11], [-7.182, -1.229, -15.101], [-5.781, -5.473, -15.108], [-11.461, -2.694, -15.073], [-8.561, -4.096, -15.047], [-4.344, -2.644, -15.065], [-10.002, 0.189, -15.06], [-6.446, -3.266, -13.985], [-3.687, -4.909, -13.935], [-7.74, 0.999, -13.945], [-7.854, -6.273, -13.945], [-2.135, -1.835, -13.796], [-9.388, -2.105, -13.682], [-4.121, -8.359, -12.452], [-4.234, -0.392, -12.22], [-8.521, -4.298, -11.985], [-4.297, -3.327, -11.83], [-8.537, -0.248, -11.774], [-2.02, 0.039, -10.694], [-6.286, -0.034, -10.492], [-10.718, -4.284, -10.528], [-6.367, -4.291, -10.479], [-2.213, -4.226, -10.413], [-6.379, 2.124, -8.943], [-10.626, -2.177, -8.941], [-6.365, -6.453, -8.977], [-6.384, -2.163, -8.924], [-2.086, -2.01, -8.977], [-8.495, -6.372, -7.501], [-8.495, -2.124, -7.501], [-4.247, -6.372, -7.501], [-4.247, -2.124, -7.501], [-8.495, 2.124, -7.501], [-8.495, -4.248, -6.048], [-8.495, 0.0, -6.048], [-4.247, -4.248, -6.048], [-4.247, 0.0, -6.048], [0.0, 0.0, -6.048], [-10.618, -4.248, -4.501], [-10.618, 0.0, -4.501], [-6.371, -4.248, -4.501], [-6.371, 0.0, -4.501], [-2.124, 0.0, -4.501], [-6.371, 2.124, -2.952], [-10.618, -2.124, -2.952], [-6.371, -6.372, -2.952], [-6.371, -2.124, -2.952], [-2.124, -2.124, -2.952], [-8.495, -6.372, -1.5], [-8.495, -2.124, -1.5], [-4.247, -6.372, -1.5], [-4.247, -2.124, -1.5], [-8.495, 2.124, -1.5], [-8.495, -4.248, -0.047], [-8.495, 0.0, -0.047], [-4.247, -4.248, -0.047], [-4.247, 0.0, -0.047], [0.0, 0.0, -0.047], [-10.618, -4.248, 1.5], [-10.618, 0.0, 1.5], [-6.371, -4.248, 1.5], [-6.371, 0.0, 1.5], [-2.124, 0.0, 1.5], [-6.371, 2.124, 3.048], [-10.618, -2.124, 3.048], [-6.371, -6.372, 3.048], [-6.371, -2.124, 3.048], [-2.124, -2.124, 3.048], [-8.495, -6.372, 4.501], [-8.495, -2.124, 4.501], [-4.247, -6.372, 4.501], [-4.247, -2.124, 4.501], [-8.495, 2.124, 4.501], [-8.495, -4.248, 5.954], [-8.495, 0.0, 5.954], [-4.247, -4.248, 5.954], [-4.247, 0.0, 5.954], [0.0, 0.0, 5.954], [-10.618, -4.248, 7.501], [-10.618, 0.0, 7.501], [-6.371, -4.248, 7.501], [-6.371, 0.0, 7.501], [-2.124, 0.0, 7.501], [-6.386, 2.11, 9.056], [-10.623, -2.126, 9.06], [-6.416, -6.426, 9.054], [-6.354, -2.069, 9.059], [-2.14, -2.113, 9.041], [-4.296, 1.977, 10.525], [-8.52, 2.132, 10.491], [-4.248, -6.517, 10.53], [-4.214, -1.988, 10.519], [-8.508, -2.051, 10.532], [-4.91, -4.24, 11.467], [-7.81, -4.32, 11.571], [-8.76, 0.052, 12.016], [-12.429, -4.334, 12.108], [-3.965, 0.009, 12.362], [-2.694, -4.493, 13.74], [-9.782, -4.145, 13.758], [-6.816, 1.262, 13.732], [-5.597, -2.779, 13.791], [-1.364, -1.463, 13.939], [-6.882, -5.798, 13.943], [-7.662, 3.484, 14.986], [-9.068, 0.629, 15.005], [-3.402, -2.202, 15.096], [-2.033, 0.623, 15.078], [-4.776, 2.062, 15.094], [-4.832, -5.043, 15.095], [-7.641, -3.615, 15.105], [-6.22, -0.782, 15.134], [-10.48, -2.192, 15.158], [-4.117, -7.161, 15.892], [-8.354, -1.484, 15.907], [-6.942, 1.344, 15.905], [-2.689, -4.304, 15.942], [-9.772, -4.34, 15.951], [-4.111, -0.074, 15.921], [-1.274, -1.487, 15.92], [-5.531, -2.913, 15.963], [-6.93, -5.736, 15.951], [-8.35, 2.05, 16.749], [-11.198, -3.629, 16.772], [-4.114, -3.617, 16.781], [-9.764, -0.77, 16.779], [-8.351, -5.028, 16.789], [-5.516, 0.648, 16.778], [-5.52, -6.46, 16.786], [-2.703, -0.787, 16.784], [-6.945, -2.195, 16.794], [-6.231, 2.756, 17.645], [-3.397, -5.74, 17.65], [-1.985, -2.906, 17.646], [-7.64, -0.074, 17.65], [-9.07, -2.905, 17.656], [-0.573, -0.076, 17.647], [-6.229, -4.324, 17.663], [-4.82, -1.487, 17.668], [-3.399, 1.337, 17.665], [-8.354, 2.051, 18.518], [-11.192, -3.626, 18.534], [-9.77, -0.773, 18.536], [-5.527, 0.641, 18.537], [-8.355, -5.034, 18.542], [-6.94, -2.197, 18.545], [-2.688, -0.784, 18.537], [-5.523, -6.451, 18.54], [-4.108, -3.612, 18.54], [-6.942, 1.346, 19.398], [-9.773, -4.329, 19.401], [-8.356, -1.488, 19.404], [-4.108, -0.074, 19.406], [-6.94, -5.741, 19.409], [-5.523, -2.907, 19.408], [-1.274, -1.493, 19.4], [-4.108, -7.16, 19.401], [-2.693, -4.318, 19.401], [-4.818, 2.046, 20.276], [-7.648, -3.614, 20.273], [-6.233, -0.779, 20.273], [-1.986, 0.631, 20.274], [-4.816, -5.034, 20.275], [-3.401, -2.195, 20.275], [-7.648, 3.466, 20.271], [-10.482, -2.199, 20.271], [-9.062, 0.634, 20.268], [-6.942, 1.343, 21.149], [-9.772, -4.326, 21.15], [-8.356, -1.488, 21.15], [-4.107, -0.072, 21.153], [-6.939, -5.74, 21.154], [-5.524, -2.908, 21.152], [-1.277, -1.493, 21.15], [-4.11, -7.157, 21.15], [-2.691, -4.321, 21.149], [-5.525, 0.635, 22.021], [-8.355, -5.033, 22.019], [-6.941, -2.2, 22.016], [-2.693, -0.784, 22.022], [-5.525, -6.447, 22.02], [-4.106, -3.616, 22.016], [-8.356, 2.048, 22.017], [-11.187, -3.619, 22.015], [-9.772, -0.78, 22.014], [-3.401, 1.34, 22.901], [-6.231, -4.323, 22.896], [-4.82, -1.487, 22.898], [-0.571, -0.075, 22.897], [-3.399, -5.741, 22.896], [-1.986, -2.905, 22.895], [-6.233, 2.757, 22.896], [-9.067, -2.908, 22.897], [-7.644, -0.073, 22.892], [-5.524, 0.635, 23.772], [-8.352, -5.032, 23.767], [-6.939, -2.197, 23.76], [-2.694, -0.783, 23.772], [-5.527, -6.448, 23.768], [-4.103, -3.613, 23.762], [-8.357, 2.049, 23.767], [-11.187, -3.618, 23.763], [-9.772, -0.782, 23.759], [-4.111, -0.074, 24.644], [-6.939, -5.736, 24.636], [-5.52, -2.905, 24.626], [-1.28, -1.492, 24.636], [-4.11, -7.155, 24.629], [-2.684, -4.321, 24.627], [-6.938, 1.343, 24.635], [-9.769, -4.325, 24.633], [-8.357, -1.489, 24.623]]}}], "notes_on_the_results": {"notes": ["in cell 1 the two interfaces together are rich in the semiconductor's anions, as the search could choose among a face's endings and add atoms; a real contact with fewer to draw on could have another barrier", "at electron barriers under 0.10 eV the Fermi level is inside r²SCAN's own conduction band, whose electrons may hold the barrier up", "the search could add or remove atoms at the chemical potentials given, as if from a reservoir, and the interface energy includes what that gained; had the two crystals been their only source, with pure elements left over or the alloy's proportions shifted, the same cells would give 3.31 J/m², or less if those elements reacted in turn", "along (001) this ordered alloy is a stack of pure planes, and the search tried only three of each face's four endings, so which parent compound's layer meets the contact, and a surplus of up to a plane, may come from that limit or from only a slight preference"]}, "run_times": ["structure search with the learned potential PET-MAD, 5 runs (100 to 259 atoms): 395 to 1,613 s each on 16 vCPUs (AMD EPYC, Intel Xeon).", "r²SCAN relaxation in our DFT code (241 atoms): 334 s on 16 vCPUs (AMD EPYC).", "r²SCAN single point in our DFT code (241 atoms): 1,503 s on 60 vCPUs (Intel Xeon)."]}